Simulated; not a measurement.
{"formula": "Th3In5", "space_group": "Cmcm", "property": "surface energy and work function", "of": {"face": "(1 1 0)", "termination": "In, with In at 0.36 Å and 2 Th at 1.20 Å beneath it as cut"}, "method": {"name": "r²SCAN on a slab", "program": "dft", "known_error": "In our r²SCAN tests, work functions were 0.2 eV too low on average and up to 0.7 (37 faces of 16 crystals), and five elements' mean surface energies within 21% of measurement; compounds' are untested."}, "notes": ["The surface stress is rough: in our test on one face of a metal, it went from 0.8 to 1.9 N/m with the mesh and the thickness.", "The cut breaks 23.2 Th–In (3.20 to 3.51 Å) and 2.9 In–In (3.58 Å) bonds per nm², for the two new faces together.", "The slab is bare and stoichiometric. A learned potential (PET-OMat) chose its cut and starting positions, from which r²SCAN relaxed it. A reconstruction may have been missed, and no other thickness was tried.", "The values leave out spin–orbit coupling."], "values": {"surface_energy_J_per_m2": 1.2, "work_function_eV": 3.72, "tensile_surface_stress_averaged_over_directions_N_per_m": 0.6, "outer_atoms_move_out_from_slab_middle_A": {"In": 0.04}}, "structure": {"cell": {"a": 10.309, "b": 8.279, "c": 10.412}, "sites": [["Th", "4c", 0, 0.1338, 0.25], ["Th", "8e", 0.2943, 0, 0], ["In", "4c", 0, 0.52, 0.25], ["In", "8f", 0, 0.1915, 0.5513], ["In", "8g", 0.2085, 0.7848, 0.25]], "relaxed_in": "r²SCAN", "starting_structure": "a calculated one from the Materials Project", "slab": {"atoms": 32, "thickness_A": 12.9, "surface_cell": {"a": 6.61, "b": 10.41, "gamma": 90.0}}}, "ground_state": {"method": "r²SCAN", "program": "dft", "energy_above_hull_meV_per_atom": 0, "magnetic_order": "none"}, "notes_on_the_results": {"notes": ["Another cut of this face gives 1.11 J/m²."]}, "run_times": {"this_property": ["The learned potential PET-OMat, first guess at the structure, which DFT may not use (16 atoms): 8 s on 4 vCPUs (AMD EPYC).", "The learned potential PET-OMat, screening and relaxations of candidate slabs, 3 runs (at most 112 atoms): from 31 s (1 face) to 4.3 min (14 faces) on 16 vCPUs (AMD EPYC), summing to 5.8 min.", "r²SCAN relaxation in a fixed cell, 5 runs (cell with vacuum): from 32 s (16 atoms, 36 k-points, 5 steps) to 81 s (32 atoms, 24 k-points, 6 steps) on 16 vCPUs (AMD EPYC), summing to 5.1 min.", "r²SCAN single point, 8 runs: from 29 s (16 atoms, 567 k-points) to 90 s (32 atoms, 54 k-points, cell with vacuum) on 16 vCPUs (AMD EPYC), summing to 7.5 min.", "Together these used 4.9 vCPU-hours.", "These runs were for 5 cuts of its faces together."]}}